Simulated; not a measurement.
{"formula": "Ba2NbSbO6", "space_group": "Pmmn", "property": "electronic permittivity and Born charges", "method": {"name": "HSE06 perturbation theory, with the ions held, on the structure from r²SCAN", "program": "dft", "known_error": "In our tests of HSE06 on 19 crystals without moments, the electronic permittivity was typically 2% from the measured one, and at worst 35% too low."}, "notes": ["The indices and the reflectance, at normal incidence, hold well below the gap and above the vibrations, and the polarisability is by Clausius and Mossotti's relation. A single permittivity is a mean over directions, and the single index and the reflectance follow from the mean electronic permittivity. The principal indices are listed lowest first, and the birefringence is their spread.", "Tensors have x along a and y in the plane of a and b, and a Born tensor is that of the atom at its site's listed position, with a row for each direction of the field. An element's sites are numbered in the structure's order.", "The values leave out spin–orbit coupling.", "The remaining notes are on the crystal's structure and ground state.", "The gap in r²SCAN is typically 20 to 30% too narrow, by our tests."], "caution": "Some of these results are doubtful; see the notes after them.", "structure": {"origin_choice": 2, "cell": {"a": 6.048, "b": 8.28, "c": 6.477}, "sites": [["Ba", "4e", 0.25, 0.5066, 0.2396], ["Nb", "2a", 0.25, 0.25, 0.769], ["Sb", "2b", 0.25, 0.75, 0.7797], ["O", "4e", 0.25, 0.0149, 0.8211], ["O", "4f", 0.0164, 0.25, 0.5835], ["O", "4f", 0.5004, 0.25, 0.0215]], "relaxed_in": "r²SCAN", "starting_structure": "a calculated one from the Alexandria database"}, "values": {"electronic_permittivity": 4.47, "refractive_index": 2.11, "principal_refractive_indices": [2.005, 2.119, 2.213], "birefringence": 0.208, "reflectance_below_the_gap": 0.128, "electronic_polarisability_Å3_per_formula_unit": 20.8, "electronic_permittivity_tensor": [[4.49, 0, 0], [0, 4.9, 0], [0, 0, 4.02]], "born_charges_e": [{"site": "Ba", "mean": 2.78, "tensor": [[2.93, 0, 0], [0, 2.72, 0.22], [0, -0.02, 2.69]]}, {"site": "Nb", "mean": 6.6, "tensor": [[7.09, 0, 0], [0, 7.47, 0], [0, 0, 5.23]]}, {"site": "Sb", "mean": 4.17, "tensor": [[3.39, 0, 0], [0, 5.53, 0], [0, 0, 3.58]]}, {"site": "O1", "mean": -3.02, "tensor": [[-1.53, 0, 0], [0, -5.92, 0.02], [0, 0.32, -1.62]]}, {"site": "O2", "mean": -2.55, "tensor": [[-3.37, 0, -1.59], [0, -1.48, 0], [-1.19, 0, -2.79]]}, {"site": "O3", "mean": -2.59, "tensor": [[-3.26, 0, -1.72], [0, -1.82, 0], [-1.21, 0, -2.69]]}]}, "ground_state": {"method": "r²SCAN", "program": "dft", "energy_above_hull_meV_per_atom": 90, "magnetic_order": "none"}, "notes_on_the_results": {"notes": ["The structure's stability wasn't tested in HSE06. In r²SCAN a vibration at Γ is imaginary, at 101i cm⁻¹."]}, "run_times": {"this_property": ["HSE06 single point (20 atoms, 3×3×3 k-mesh): 29 s on 16 vCPUs (Intel Xeon).", "HSE06 DFPT permittivity and Born charges with their ground state (20 atoms, 3×3×3 k-mesh, further k-points of its own for the field's response): 79 s on 32 vCPUs (Intel Xeon).", "Together these used 50 vCPU-minutes."]}}